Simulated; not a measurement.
{"formula": "Nb2Ru3Zn", "space_group": "Cmmm", "property": "orbital make-up of the electronic states", "method": {"name": "r²SCAN, with Löwdin's projections of the states", "program": "our DFT code", "known_error": "In our tests on 61 crystals, our DFT code and VASP agreed within 0.05 eV on a centre and 1 point on a share nine times in ten, but another choice of orbitals often changes a share by 10 to 60% of itself, and typically moves a centre by 0.1 eV, or by 0.3 for an early metal's d and 0.7 for a metal's p."}, "notes": ["Our DFT code projects the states on free atoms' orbitals, made orthogonal by Löwdin's method, and our own script averages over energy, so counts and shares are approximate.", "A shell's centre is the mean energy of the middle 80% of its filled states, over all its element's atoms, and its marks are the means around their 10% and 90% points. Its count includes its share of the bonds, so a formally empty shell has one too.", "In our tests against measurement (in arXiv:1505.05245 and arXiv:2007.11150), r²SCAN put the d states of Zn and Cd 1.6 to 3.2 eV too high.", "Energies are from the Fermi level, and states are counted down to −12 eV, or −17 for Nb 4d and Zn 3d. A shell may have gaps between its marks, so its centre is a mean and needn't be a level. Weight in a distant band can pull a mark far out, and the centre too.", "Densities of states are of both spins, and are converged to about 5%, except beside narrow peaks and in dips. Those at the Fermi level are averaged over about 0.1 eV, so beside a steep edge they take in its tail.", "The rest of the states lies in shells that aren't named, such as most elements' outer s, or in no orbital, as between the atoms. Most metals' empty p shells aren't projected on, so their neighbours' counts and shares take in part of that weight."], "values": {"filled_shells": {"Nb 4d": {"electrons_per_atom": 4.0, "centre_eV": -3.58, "lower_mark_eV": -5.4, "upper_mark_eV": -1.3}, "Ru 4d": {"electrons_per_atom": 7.4, "centre_eV": -3.06, "lower_mark_eV": -5.0, "upper_mark_eV": -1.2}, "Zn 3d": {"electrons_per_atom": 10.0, "centre_eV": -7.27, "lower_mark_eV": -7.4, "upper_mark_eV": -6.6}}, "states_at_the_fermi_level_per_eV_per_atom": 0.23, "mean_states_per_eV_per_atom_in_ranges_from_the_fermi_level": {"−1.5 to 0 eV": 0.56, "−0.3 to 0 eV": 0.24, "0 to 0.3 eV": 0.27, "0 to 1.5 eV": 1.08}, "shares_at_the_fermi_level_percent": {"Nb 4d": 40, "Ru 4d": 39, "Zn 3d": 1, "the rest": 20}, "states_at_the_fermi_level_per_eV_per_atom_of_its_element": {"Nb 4d": 0.28, "Ru 4d": 0.18, "Zn 3d": 0.01}}, "structure": {"cell": {"a": 4.344, "b": 13.025, "c": 3.174}, "sites": [["Nb", "4i", 0, 0.341, 0], ["Ru", "2c", 0.5, 0, 0.5], ["Ru", "4j", 0, 0.1704, 0.5], ["Zn", "2a", 0, 0, 0]], "relaxed_in": "r²SCAN", "starting_structure": "a calculated one from the Alexandria database"}, "ground_state": {"method": "r²SCAN", "program": "our DFT code", "energy_above_hull_meV_per_atom": 3, "magnetic_order": "none"}, "notes_on_the_results": {"notes": ["Within 1.5 eV of the Fermi level the density of states, per eV and atom and averaged over about 0.1 eV, is highest (1.71) at +0.95 eV. Within 1.5 eV of the Fermi level it is lowest (0.23) at −0.05 eV."]}, "run_times": {"this_property": ["Our DFT code, r²SCAN single point with density of states (6 atoms, 891 k-points, 5,376-point k-mesh for the density of states): 22 s on 16 vCPUs (AMD EPYC)."]}}